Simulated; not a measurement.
{"formula": "Hf12ZrN7", "space_group": "R-3", "property": "vacancy", "of": {"defect": "N vacancy", "site": ["N", "18f", 0.0522, 0.872, 0.8316], "charge": 0}, "method": {"name": "r²SCAN supercell, relaxed in a fixed cell", "program": "dft", "known_error": "In 25 pure metals the vacancy's energy was 0.3 eV from the measured one on average and up to 1.1 eV off; no alloy or metallic compound was checked, and of magnetic compounds only two oxides, whose O vacancies were 0.3 and 0.9 eV too high."}, "notes": ["It is in a supercell of 80 atoms that repeats every 11.5 Å.", "In the compound the chemical potential of N is at most its element's, and wherever it is lower, the vacancy costs less by as much.", "An element's sites are numbered in the order in which the structure lists them.", "The values leave out spin–orbit coupling."], "structure": {"cell": {"a": 11.523, "c": 7.895}, "sites": [["Hf", "18f", 0.0265, 0.4379, 0.6624], ["Hf", "18f", 0.0532, 0.8782, 0.3307], ["Zr", "3a", 0, 0, 0], ["N", "3b", 0, 0, 0.5], ["N", "18f", 0.0522, 0.872, 0.8316]], "relaxed_in": "r²SCAN", "starting_structure": "a calculated one from the Alexandria database"}, "values": {"formation_energy_with_its_atom_put_in_its_element_eV": 3.73, "the_same_with_no_atom_moved_eV": 3.88, "element_as": "N₂ molecules", "change_of_net_moment_muB": 0.0}, "ground_state": {"method": "r²SCAN", "program": "dft", "energy_above_hull_meV_per_atom": 94, "magnetic_order": "none"}, "notes_on_the_results": {"notes": ["Of the sites that DFT relaxed, the cheapest is N2.", "Relaxing moves the nearest atoms: 5 Hf by between 0.06 Å inwards and 0.05 Å outwards; 1 Zr by 0.04 Å outwards.", "A learned potential (PET-OMat) gave DFT its first guesses, and found no other low minimum by pushing the atoms around this vacancy. Also relaxed: N1, 0.36 eV higher (its largest move is Hf's 0.05 Å). That comparison is only on the relaxation's coarser k-points."]}, "run_times": {"this_property": ["The learned potential PET-OMat, relaxations of a supercell with a vacancy (79 atoms, 2 defect positions): 29 s on 16 vCPUs (Intel Xeon).", "r²SCAN relaxation in a fixed cell, 3 runs (16 k-points, 4 steps): from 55 s (79 atoms) to 4.3 min (80 atoms) on 16 vCPUs, summing to 7.9 min.", "r²SCAN single point, 5 runs (79 atoms): from 51 s (16 k-points, spin-polarised) to 9.8 min (5×5×5 k-mesh) on 16 vCPUs, summing to 22 min.", "r²SCAN single point, 4 runs: from 11 s (20 atoms, 4×4×4 k-mesh) to 6.9 min (79 atoms, 16 k-points) on 4 vCPUs, summing to 10 min.", "Together these used 8.7 vCPU-hours.", "Its runs, timed or not, include those on the perfect crystal, but not any shared ones behind its element's energy."]}}